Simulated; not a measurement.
{"formula": "Nb8PdGe2Sb4", "space_group": "I-42m", "property": "orbital make-up of the electronic states", "method": {"name": "r²SCAN, with Löwdin's projections of the states", "program": "our DFT code", "known_error": "In our tests on 61 crystals, our DFT code and VASP agreed within 0.05 eV on a centre and 1 point on a share nine times in ten, but another choice of orbitals often changes a share by 10 to 60% of itself, and typically moves a centre by 0.1 eV, or by 0.3 for an early metal's d and 0.7 for a metal's p."}, "notes": ["Our DFT code projects the states on free atoms' orbitals, made orthogonal by Löwdin's method, and our own script averages over energy, so counts and shares are approximate.", "A shell's centre is the mean energy of the middle 80% of its filled states, over all its element's atoms, and its marks are the means around their 10% and 90% points. Its count includes its share of the bonds, so a formally empty shell has one too.", "Energies are from the Fermi level, and states are counted down to −12 eV, or −17 for Nb 4d, Ge 4s, Ge 4p, Sb 5s and Sb 5p. A shell may have gaps between its marks, so its centre is a mean and needn't be a level. Weight in a distant band can pull a mark far out, and the centre too.", "Densities of states are of both spins, and are converged to about 5%, except beside narrow peaks and in dips. Those at the Fermi level are averaged over about 0.1 eV, so beside a steep edge they take in its tail.", "The rest of the states lies in shells that aren't named, such as most elements' outer s, or in no orbital, as between the atoms. Most metals' empty p shells aren't projected on, so their neighbours' counts and shares take in part of that weight.", "These states are calculated without spin–orbit coupling, which would split Sb 5p."], "structure": {"cell": {"a": 10.525, "c": 5.04}, "sites": [["Nb", "16j", 0.0819, 0.2884, 0.2444], ["Pd", "2a", 0, 0, 0], ["Ge", "4c", 0, 0.5, 0], ["Sb", "8i", 0.1521, 0.1521, 0.7267]], "relaxed_in": "r²SCAN", "starting_structure": "a calculated one, made by putting other elements into a structure from the Materials Project or the Crystallography Open Database and relaxing it with the learned potential PET-OMat"}, "values": {"filled_shells": {"Nb 4d": {"electrons_per_atom": 4.4, "centre_eV": -2.56, "lower_mark_eV": -6.2, "upper_mark_eV": -0.7}, "Pd 4d": {"electrons_per_atom": 9.4, "centre_eV": -3.65, "lower_mark_eV": -5.2, "upper_mark_eV": -2.0}, "Ge 4s": {"electrons_per_atom": 1.2, "centre_eV": -10.23, "lower_mark_eV": -12.3, "upper_mark_eV": -5.5}, "Ge 4p": {"electrons_per_atom": 2.8, "centre_eV": -4.5, "lower_mark_eV": null, "upper_mark_eV": -2.6}, "Sb 5s": {"electrons_per_atom": 1.4, "centre_eV": -10.7, "lower_mark_eV": -11.4, "upper_mark_eV": -7.8}, "Sb 5p": {"electrons_per_atom": 3.4, "centre_eV": -4.14, "lower_mark_eV": -6.0, "upper_mark_eV": -1.8}}, "states_at_the_fermi_level_per_eV_per_atom": 0.52, "mean_states_per_eV_per_atom_in_ranges_from_the_fermi_level": {"−1.5 to 0 eV": 0.56, "−0.3 to 0 eV": 0.5, "0 to 0.3 eV": 0.62, "0 to 1.5 eV": 0.77}, "shares_at_the_fermi_level_percent": {"Nb 4d": 79, "Sb 5p": 6, "Ge 4p": 3, "Pd 4d": 3, "Ge 4s": 1, "Sb 5s": 1, "the rest": 7}, "states_at_the_fermi_level_per_eV_per_atom_of_its_element": {"Nb 4d": 0.77, "Pd 4d": 0.22, "Ge 4s": 0.026, "Ge 4p": 0.12, "Sb 5s": 0.011, "Sb 5p": 0.12}}, "ground_state": {"method": "r²SCAN", "program": "our DFT code", "energy_above_hull_meV_per_atom": 19, "magnetic_order": "none"}, "notes_on_the_results": {"notes": ["Part of Ge 4p lies far down, among the s bands, which pull its lower mark down to −8.3 eV, so that isn't given as a value.", "Within 1.5 eV of the Fermi level the density of states, per eV and atom and averaged over about 0.1 eV, is highest (1.07) at +1.35 eV. Within 1.5 eV of the Fermi level it is lowest (0.31) at −0.40 eV."]}, "run_times": {"this_property": ["Our DFT code, r²SCAN single point with density of states (15 atoms, 8×8×8 k-mesh, 15×15×15 k-mesh for the density of states): 3.6 min on 16 vCPUs (Intel Xeon)."]}}